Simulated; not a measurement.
{"material": "amorphous Ti₀.₉Mg₀.₁O₁.₉ on 4H-SiC", "family": "amorphous insulators on GaN and silicon carbide", "design": {"channel": "4H-SiC", "host": "Ti", "guest": "Mg", "share": 0.1, "nitrogen": 0}, "what": "one cell of amorphous Ti₀.₉Mg₀.₁O₁.₉", "formula": "Mg4Ti33O70", "method": "Quenched from the melt with the learned potential PET-MAD, which also gave the vibrations, and relaxed with its cell in r²SCAN (our DFT code). The gap with vibrations is from one snapshot, so its difference from the gap at rest is noisy. A gap is at Γ. It passes over one filled level for every 20 anions, and up to as many empty ones that are spread over fewer than ten atoms. The number of empty levels that are passed over is 0 in r²SCAN, 0 in HSE06, and in dielectric-dependent PBE0 0 at rest and 1 in the snapshot. So those four gaps may not all end on the same level. With no empty level passed over in each, and the same filled ones, the gaps would be 3.39, 4.60, 5.01 and 4.60 eV. Our DFT code is version 0.2.0, and VASP is version 6.6.1, in our patched build r10. PET-MAD gives forces in two ways, as the gradient of its energy and by a quicker direct prediction, which needn't agree with it. This cell was quenched with the gradient, and the glasses in the method's own check against measurements with the direct forces. The optical permittivity is from r²SCAN in VASP.", "check_against_measurements": {"summary": "Barriers for holes were compared with 18 photoemission values from three groups, mostly of simple oxides on GaN. A change of insulator within one group's values was 0.63 eV off, against 1.03 eV for predicting no change, but among the metal oxides alone it was hardly better than predicting no change. Barriers for electrons failed the same check (1.6 eV off, no better than no change), and oxynitrides, the interface's own dipole and the other properties are unchecked.", "properties": {"barrier for holes": {"bar": "missed, with an error in a change of 0.63 eV, where 0.5 was allowed and predicting no change gives 1.03", "least_change_taken_as_resolved": "0.65 eV"}}, "failed": {"barrier for electrons": "an error in a change of 1.63 eV, against a bar of 0.50 and 1.60 for predicting no change"}}, "known_limit": "Against 12 measured cases on GaN and SiC, ten of this method's conduction edges were within about 0.8 eV, as often high as low. MgO's was about 3 eV too low, and that of an oxide of Al and Ti 1.5 eV too high. So a change in the barrier for electrons between insulators was no better than predicting none.", "caveats": ["By our own rule, a cell is partly crystallised if its cations' strongest Bragg peak is over half a perfect crystal's. Glassy ones have 0.15 to 0.4 of it, and some lie between.", "The hybrid's gaps of these glasses can miss those of real films by about 2 eV either way. Silica's is 9.9 eV against a measured 8.9 (Afanas'ev and Stesmans, 2000), and MgO's barriers on GaN are 2.3 eV for holes and 0.1 for electrons, against a measured 1.2 and 2.8 (Supardan and colleagues, 2019)."], "quench_ps": 14.4, "partly_crystallised": false, "density_g_cm3": 3.371, "optical_permittivity_zz": 4.684, "gap_ev": {"r2scan": 3.386, "hse06": 4.602, "dielectric_dependent_pbe0": 5.011, "dielectric_dependent_pbe0_with_vibrations": 4.619}, "cations": {"Mg": {"anions_around": 5.0, "median_bond_angstrom": 2.046}, "Ti": {"anions_around": 5.212, "median_bond_angstrom": 1.902}}, "largest_force_left_ev_angstrom": 0.041, "structure_from_learned_potential": {"lattice_angstrom": [[11.225, 0.0, 0.0], [0.0, 11.225, 0.0], [0.0, 0.0, 11.225]], "sites_fractional": [["O", 0.4585, 0.9394, 0.1697], ["Ti", 0.8926, 0.9478, 0.8312], ["O", 0.4817, 0.0531, 0.649], ["O", 0.8401, 0.8164, 0.9243], ["Ti", 0.4931, 0.5312, 0.0681], ["Ti", 0.9347, 0.8165, 0.3162], ["Ti", 0.1718, 0.6485, 0.5821], ["Ti", 0.3973, 0.1951, 0.6717], ["Ti", 0.5678, 0.8066, 0.1457], ["Ti", 0.8181, 0.8818, 0.0799], ["O", 0.3463, 0.2522, 0.5191], ["O", 0.1785, 0.8169, 0.5845], ["O", 0.038, 0.459, 0.9246], ["O", 0.0763, 0.698, 0.9424], ["O", 0.2843, 0.9946, 0.4686], ["O", 0.8769, 0.5309, 0.0928], ["O", 0.2206, 0.3369, 0.1562], ["Ti", 0.5869, 0.7535, 0.6189], ["O", 0.5277, 0.7183, 0.2786], ["O", 0.6723, 0.331, 0.4848], ["O", 0.0641, 0.6079, 0.4714], ["O", 0.3165, 0.8777, 0.7701], ["O", 0.8831, 0.8686, 0.4786], ["Ti", 0.7597, 0.2951, 0.3502], ["O", 0.057, 0.0487, 0.5821], ["O", 0.0323, 0.214, 0.1029], ["O", 0.7317, 0.7341, 0.141], ["O", 0.4343, 0.3681, 0.6891], ["O", 0.6591, 0.7922, 0.4777], ["O", 0.083, 0.6163, 0.7207], ["O", 0.7139, 0.0542, 0.5349], ["O", 0.6704, 0.874, 0.6983], ["Ti", 0.1622, 0.5798, 0.8597], ["Ti", 0.7707, 0.5803, 0.1951], ["Ti", 0.5589, 0.0927, 0.2216], ["O", 0.1404, 0.9745, 0.0454], ["O", 0.1221, 0.264, 0.6001], ["O", 0.2895, 0.5447, 0.6103], ["O", 0.618, 0.145, 0.8161], ["Ti", 0.9453, 0.5207, 0.3987], ["O", 0.6703, 0.9401, 0.0888], ["Ti", 0.1296, 0.7699, 0.0854], ["O", 0.3204, 0.1241, 0.049], ["O", 0.7142, 0.3621, 0.722], ["O", 0.431, 0.3693, 0.0374], ["O", 0.9477, 0.8403, 0.7098], ["O", 0.8159, 0.9165, 0.274], ["Ti", 0.6539, 0.0288, 0.6793], ["Mg", 0.1421, 0.3348, 0.993], ["O", 0.1242, 0.206, 0.8809], ["Ti", 0.0486, 0.2632, 0.2609], ["Ti", 0.421, 0.6127, 0.3431], ["Ti", 0.2389, 0.8626, 0.3787], ["O", 0.2406, 0.889, 0.2236], ["O", 0.8963, 0.0175, 0.9992], ["Ti", 0.3626, 0.2534, 0.1355], ["Ti", 0.7748, 0.2383, 0.8072], ["O", 0.4973, 0.5272, 0.4643], ["Ti", 0.1996, 0.1588, 0.5058], ["O", 0.6762, 0.2047, 0.2541], ["O", 0.6309, 0.5098, 0.1387], ["Ti", 0.0206, 0.8958, 0.5676], ["Ti", 0.3182, 0.9541, 0.0828], ["O", 0.7958, 0.4514, 0.3078], ["O", 0.0458, 0.4277, 0.3034], ["O", 0.549, 0.1589, 0.0624], ["Ti", 0.3722, 0.4339, 0.5216], ["Ti", 0.4941, 0.1067, 0.927], ["O", 0.0762, 0.8669, 0.3896], ["O", 0.4427, 0.8199, 0.5754], ["Mg", 0.207, 0.4951, 0.2399], ["O", 0.9774, 0.8225, 0.1528], ["O", 0.519, 0.5045, 0.896], ["O", 0.2559, 0.431, 0.8831], ["Ti", 0.0507, 0.0874, 0.9888], ["Ti", 0.3429, 0.9348, 0.6259], ["O", 0.8015, 0.0611, 0.7625], ["Mg", 0.6416, 0.6004, 0.821], ["Ti", 0.3995, 0.7851, 0.8762], ["Ti", 0.4073, 0.3897, 0.855], ["O", 0.652, 0.5967, 0.642], ["O", 0.0356, 0.0227, 0.8229], ["O", 0.8152, 0.5723, 0.8513], ["O", 0.301, 0.71, 0.4006], ["Ti", 0.8804, 0.4615, 0.9467], ["O", 0.6006, 0.9871, 0.3374], ["O", 0.8805, 0.6564, 0.3205], ["Ti", 0.7148, 0.4494, 0.587], ["O", 0.396, 0.2179, 0.8443], ["O", 0.2885, 0.8072, 0.017], ["O", 0.8069, 0.313, 0.944], ["O", 0.2967, 0.4665, 0.3879], ["Mg", 0.9378, 0.6986, 0.8189], ["O", 0.151, 0.1793, 0.3523], ["O", 0.4317, 0.1849, 0.2654], ["O", 0.9101, 0.2325, 0.3394], ["O", 0.8653, 0.476, 0.5342], ["Ti", 0.7227, 0.9296, 0.4242], ["O", 0.5073, 0.7069, 0.0319], ["O", 0.1516, 0.6467, 0.1706], ["Ti", 0.0684, 0.1723, 0.7289], ["O", 0.4464, 0.9528, 0.9386], ["O", 0.5258, 0.732, 0.7892], ["O", 0.9262, 0.243, 0.7432], ["O", 0.3841, 0.5479, 0.1916], ["O", 0.3018, 0.6528, 0.8519], ["O", 0.2636, 0.1033, 0.6746]]}, "structure_after_r2scan": {"lattice_angstrom": [[11.384, -0.015, 0.481], [-0.015, 10.95, -0.118], [0.481, -0.118, 11.076]], "sites_fractional": [["O", 0.4605, 0.9385, 0.163], ["Ti", 0.8942, 0.95, 0.8447], ["O", 0.4845, 0.0649, 0.6342], ["O", 0.8404, 0.8174, 0.9386], ["Ti", 0.505, 0.5349, 0.0701], ["Ti", 0.9313, 0.8146, 0.3298], ["Ti", 0.1501, 0.6436, 0.5754], ["Ti", 0.3953, 0.2057, 0.6695], ["Ti", 0.5792, 0.8092, 0.1443], ["Ti", 0.8275, 0.8861, 0.1018], ["O", 0.3494, 0.2604, 0.516], ["O", 0.162, 0.8132, 0.5751], ["O", 0.0328, 0.4514, 0.9158], ["O", 0.0807, 0.7001, 0.9422], ["O", 0.2851, 0.9933, 0.4614], ["O", 0.8715, 0.5303, 0.0909], ["O", 0.2282, 0.3345, 0.1603], ["Ti", 0.571, 0.7212, 0.578], ["O", 0.5156, 0.7331, 0.2786], ["O", 0.6553, 0.3435, 0.4947], ["O", 0.0395, 0.622, 0.4734], ["O", 0.3068, 0.8941, 0.7538], ["O", 0.8746, 0.8699, 0.4909], ["Ti", 0.7591, 0.2837, 0.3657], ["O", 0.0597, 0.053, 0.587], ["O", 0.0412, 0.2132, 0.1097], ["O", 0.7377, 0.7378, 0.156], ["O", 0.4312, 0.3832, 0.6872], ["O", 0.6654, 0.7546, 0.4452], ["O", 0.0676, 0.6095, 0.7218], ["O", 0.7228, 0.0845, 0.5222], ["O", 0.6496, 0.8851, 0.6208], ["Ti", 0.1578, 0.5784, 0.8513], ["Ti", 0.7663, 0.5758, 0.2067], ["Ti", 0.5672, 0.086, 0.2229], ["O", 0.1555, 0.9685, 0.0405], ["O", 0.121, 0.2721, 0.6045], ["O", 0.2524, 0.5145, 0.587], ["O", 0.6129, 0.1417, 0.8144], ["Ti", 0.9391, 0.5138, 0.3986], ["O", 0.6799, 0.9536, 0.1128], ["Ti", 0.1337, 0.7655, 0.0898], ["O", 0.331, 0.121, 0.0522], ["O", 0.7181, 0.3452, 0.736], ["O", 0.4434, 0.3679, 0.037], ["O", 0.9443, 0.8379, 0.7176], ["O", 0.8174, 0.9201, 0.2889], ["Ti", 0.6578, 0.0394, 0.6645], ["Mg", 0.1413, 0.341, 0.0027], ["O", 0.1332, 0.2072, 0.8844], ["Ti", 0.0551, 0.2582, 0.27], ["Ti", 0.4162, 0.6202, 0.3437], ["Ti", 0.2301, 0.8574, 0.3791], ["O", 0.241, 0.8705, 0.2181], ["O", 0.9048, 0.0214, 0.0139], ["Ti", 0.3709, 0.2526, 0.1435], ["Ti", 0.7697, 0.2257, 0.8259], ["O", 0.4832, 0.579, 0.4924], ["Ti", 0.2038, 0.1659, 0.5063], ["O", 0.6821, 0.1993, 0.2621], ["O", 0.6251, 0.5105, 0.1626], ["Ti", 0.013, 0.8986, 0.5702], ["Ti", 0.3276, 0.9437, 0.077], ["O", 0.7997, 0.4416, 0.3122], ["O", 0.0582, 0.4268, 0.3127], ["O", 0.5545, 0.1531, 0.0618], ["Ti", 0.38, 0.4392, 0.5244], ["Ti", 0.487, 0.1105, 0.93], ["O", 0.0706, 0.8767, 0.3881], ["O", 0.4365, 0.8178, 0.5462], ["Mg", 0.2214, 0.4977, 0.2447], ["O", 0.9812, 0.8249, 0.1593], ["O", 0.5197, 0.5154, 0.8909], ["O", 0.2593, 0.4472, 0.9063], ["Ti", 0.0635, 0.0825, 0.991], ["Ti", 0.3573, 0.9466, 0.6067], ["O", 0.7933, 0.041, 0.767], ["Mg", 0.6392, 0.6361, 0.8333], ["Ti", 0.3818, 0.7892, 0.8426], ["Ti", 0.409, 0.4007, 0.8615], ["O", 0.6596, 0.5919, 0.6473], ["O", 0.0419, 0.0193, 0.8265], ["O", 0.8097, 0.5713, 0.8548], ["O", 0.2755, 0.6932, 0.3952], ["Ti", 0.8738, 0.4559, 0.9427], ["O", 0.5954, 0.9801, 0.3502], ["O", 0.8775, 0.6523, 0.323], ["Ti", 0.7199, 0.4401, 0.6056], ["O", 0.3972, 0.2253, 0.8425], ["O", 0.2995, 0.789, 0.0058], ["O", 0.7888, 0.311, 0.9617], ["O", 0.348, 0.4553, 0.3656], ["Mg", 0.9367, 0.6963, 0.8289], ["O", 0.1569, 0.1751, 0.3537], ["O", 0.4364, 0.1813, 0.2687], ["O", 0.9128, 0.228, 0.3502], ["O", 0.8701, 0.451, 0.5371], ["Ti", 0.709, 0.9224, 0.437], ["O", 0.5531, 0.7035, 0.0204], ["O", 0.1448, 0.6354, 0.1687], ["Ti", 0.0719, 0.1733, 0.7362], ["O", 0.4446, 0.9501, 0.9267], ["O", 0.5223, 0.7465, 0.7641], ["O", 0.9263, 0.2334, 0.7668], ["O", 0.3822, 0.5706, 0.1763], ["O", 0.2918, 0.6551, 0.799], ["O", 0.2637, 0.1127, 0.6704]]}, "run_times": ["r²SCAN and HSE06 on the channel's crystal in our DFT code (8 atoms): 8 s on 16 vCPUs (Intel Xeon).", "melt and quench of the insulator on the channel with PET-MAD, 10 runs (279 atoms): 1,366 to 5,157 s each on 16 vCPUs (AMD EPYC).", "r²SCAN relaxation of the stack in our DFT code, 10 runs (375 atoms): 208 to 536 s each on 16 vCPUs (Intel Xeon).", "melt, quench and vibrations of the glass with PET-MAD, on its energy's gradient, 6 runs (107 atoms): 3,519 to 4,189 s each on 4 vCPUs (AMD EPYC).", "r²SCAN relaxation of the glass in our DFT code, 6 runs (107 atoms): 261 to 905 s each on 16 vCPUs (AMD EPYC, Intel Xeon).", "levels of the glass in our DFT code, once with HSE06 and twice with dielectric-dependent PBE0, 6 runs (107 atoms): 332 to 819 s each on 16 vCPUs (AMD EPYC, Intel Xeon)."]}